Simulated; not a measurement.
{"formula": "In", "space_group": "Fm-3m", "property": "relaxed structure and ground state", "method": {"name": "PBE+D3", "program": "dft", "in_general": "The crystal is relaxed with density functional theory in a plane-wave PAW code, using PBE+D3, with spin. That is PBE, a GGA functional, with the D3(BJ) correction for dispersion forces. DFT starts from a learned potential's guess (PET-MAD or PET-OMat) where that lies near the starting structure, and from the starting structure too where the guess goes far. A few collinear magnetic orders are tried wherever a moment survives, and the relaxation keeps the starting symmetry unless such an order lowers it. All this is at 0 K, for perfectly ordered crystals, without zero-point energy, spin–orbit coupling or a Hubbard U."}, "structure": {"cell": {"a": 4.705}, "sites": [["In", "4a", 0, 0, 0]], "relaxed_in": "PBE+D3", "starting_structure": "a measured one from the Crystallography Open Database", "before_relaxation": {"space_group": "I4/mmm", "cell": {"a": 3.251, "c": 4.947}, "sites": [["In", "2a", 0, 0, 0]]}}, "values": {"volume_Å3_per_atom": 26.03, "density_g_per_cm3": 7.32, "formation_energy_eV_per_atom": 0.0, "band_gap_eV": 0.0, "magnetic_order": "none"}, "measured": ["Measured at an unlisted temperature, in space group I4/mmm: a = 3.251 Å and c = 4.947 Å (Moshopoulou et al., Acta Crystallographica B, 2006; COD 2100456). The relaxed volume is 0.4% smaller. The relaxed crystal is more symmetric than the measured one: its cell's shape differs by strains of up to 4.9%."], "notes_on_the_results": {"notes": ["Relaxed In: space group Fm-3m, 1 atom in the primitive cell, 26.03 Å³ per atom, 7.32 g/cm³", "The crystal began in space group I4/mmm with 1 atom in the primitive cell, and ended within 0.03 Å of this higher symmetry.", "Neighbours: In has 12 In at 3.33 Å [cuboctahedron].", "Formation energy: 0.000 eV per atom, from fcc In (space group Fm-3m, not its usual form).", "Magnetism: no moments survive from a start with parallel spins.", "Band gap (PBE+D3): none, so it is a metal. The density of states at the Fermi level, averaged over about 0.1 eV, is 0.47 per eV per atom."]}, "run_times": {"this_calculation": ["PBE+D3 single point (1 atom, 7×7×7 k-mesh, spin-polarised): 1 s on 4 vCPUs (AMD EPYC).", "PBE+D3 relaxation, 3 runs (1 atom): from 8 s (3,456 k-points, 9 steps) to 19 s (20×20×20 k-mesh, 9 steps) on 4 vCPUs (AMD EPYC), summing to 35 s.", "PBE+D3 single point with band energies (1 atom, 12×12×12 k-mesh, bands at 641 k-points): 2 s on 4 vCPUs (AMD EPYC).", "s-dftd3, D3 dispersion energies at several volumes (1 atom): 2 s on 4 vCPUs (Intel Xeon).", "Together these used 2.7 vCPU-minutes."]}}